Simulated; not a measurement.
{"formula": "Ti10Si3As3", "space_group": "P-62m", "property": "electric field gradients and quadrupole couplings", "method": {"name": "r²SCAN", "program": "dft", "known_error": "In our tests on 74 crystals, 83 quadrupole couplings of various elements lay typically 10% from the measured ones, and within 25% four times in five, though small ones can be far off."}, "notes": ["The gradients are for atoms at rest. Vzz is the tensor's principal value of largest size. A coupling is the size of eQVzz/h, for the isotope's tabulated quadrupole moment Q (Stone, IAEA, INDC(NDS)-0833, 2021). A site's number counts its element's sites in the structure's order."], "caution": "Some of these results are doubtful; see the notes after them.", "values": {"sites": {"Ti1": {"Vzz_1e21_V_per_m2": -4.5, "asymmetry": 0.39, "isotope": "49Ti", "quadrupole_coupling_size_MHz": 26.9, "highest_NQR_line_MHz": 5.67}, "Ti2": {"Vzz_1e21_V_per_m2": 2.2, "asymmetry": 0.62, "isotope": "49Ti", "quadrupole_coupling_size_MHz": 13.1, "highest_NQR_line_MHz": 2.7}, "Ti3": {"Vzz_1e21_V_per_m2": -1.3, "asymmetry": 0.0, "isotope": "49Ti", "quadrupole_coupling_size_MHz": 7.74, "highest_NQR_line_MHz": 1.66}, "Si": {"Vzz_1e21_V_per_m2": 3.0, "asymmetry": 0.77}, "As": {"Vzz_1e21_V_per_m2": 7.79, "asymmetry": 0.8, "Vzz_axis": "along c", "isotope": "75As", "quadrupole_coupling_size_MHz": 58.6, "highest_NQR_line_MHz": 32.3}}}, "structure": {"cell": {"a": 7.476, "c": 5.133}, "sites": [["Ti", "3f", 0.2544, 0, 0], ["Ti", "3g", 0.7485, 0, 0.5], ["Ti", "4h", "1/3", "2/3", 0.2463], ["Si", "3f", 0.6143, 0, 0], ["As", "3g", 0.39, 0, 0.5]], "relaxed_in": "r²SCAN", "starting_structure": "a calculated one from the Alexandria database"}, "ground_state": {"method": "r²SCAN", "program": "dft", "energy_above_hull_meV_per_atom": 15, "magnetic_order": "none"}, "notes_on_the_results": {"notes": ["By Löwdin's projections, As's p orbital along the axis of Vzz holds 1.25 electrons, and the two across it 1.33 each on average. These counts move charge from anions to cations, so they compare only between sites with like neighbours, and to about 0.03 electron. In our tests an imbalance of under 0.2 electron followed the gradient poorly.", "At Ti1, Ti2, Ti3 and Si, a coarser mesh of k-points may change the gradient by up to a quarter, or by 0.04 × 10²¹ V/m² where it is small.", "Where the asymmetry is near 1, Vzz's sign and axis say little."]}, "run_times": {"this_property": ["r²SCAN single point with electric field gradients (16 atoms, 1,053 k-points): 23 s on 16 vCPUs (AMD EPYC).", "r²SCAN single point with electric field gradients (16 atoms, 490 k-points): 40 s on 4 vCPUs (AMD EPYC).", "r²SCAN single point (16 atoms, 490 k-points): 62 s on 4 vCPUs (AMD EPYC).", "Together these used 13 vCPU-minutes."]}}